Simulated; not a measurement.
{"series": "Guests put into the same voids of amorphous Ti₃₈B₂₅N₃₇, in which only the guest changes", "guest": "Ge", "host": "amorphous Ti₃₈B₂₅N₃₇", "what": "One extra Ge atom, put in turn into each cell's roomiest void and the roomiest that lies 4.5 Å or more from that, and the lowest way that was found out of the place in which it comes to rest. That can be the site of a host atom, which it has pushed away. These are single hops, often uphill or with neighbours moving too, and not a path across the film.", "method": "Plane-wave PAW DFT in our DFT code, in neutral cells at the host's own lattice, with a Gaussian smearing of 0.1 eV and no vibrational terms. r²SCAN relaxed the atoms to about 0.025 eV/Å, and ran climbing-image elastic bands to 0.06, at the one k-point (¼, ¼, ¼) and without the program's default test that a top has only one unstable direction. Its energies are single points with a search for lower electronic states, on a shifted 2×2×2 mesh, with a smooth cutoff centred on 510 eV, and are extrapolated to no smearing. PBEsol and RPBE have the same structures, scaled to the host's volume in that functional, with no relaxation or search of their own, so a very low barrier can come out negative. They start from r²SCAN's state, or for a foreign guest from V to Ni afresh, with a moment on it.", "search": "The learned potential PET-MAD-S 1.6 let the guest fall, up to six times, to any lower state that it found within 2 Å or behind a barrier under 0.3 eV. It then pulled it in up to 16 directions until it rested in a well 2 Å or more away, and relaxed up to six of those paths. r²SCAN ran up to four of the lowest. From r²SCAN's start, another learned potential then made bands to up to 32 points around the guest, and r²SCAN ran up to three of the lowest. Where r²SCAN met a lower start, both searches proposed again from there, for up to six rounds in all. r²SCAN's lowest band from the last start that moves the guest 1.8 Å or more is given, with any that ends in a well preferred. In 2 of the voids a like guest's result pointed to a much lower path or site, so its path, or its whole structure with this guest in its place, was tried too, with more rounds from any lower start. ", "definitions": "The solution energy is the cell's with the guest, less the host's and that of an atom of the guest's element. Where the host relaxed to a lower state once the guest was taken out, that state is the reference (host_settled_by_eV). The barrier is the path's top over its start, and the top over the element is the sum of those two. Any settling of the glass along the path counts in its top and end. An element's reference is its crystal, relaxed in each functional: diamond-type Ge. A rate is (kT/h) exp(−barrier/kT), with that prefactor assumed, for a guest that is already at the start. It ignores the hop back, and so is no rate of diffusion. Neighbours lie within 0.45 Å of the sum of the two covalent radii. Charges and volumes are Bader's, and are null where the program warned of unstable basins at or beside the guest, and for Be, whose charges proved erratic. Moments are Hirshfeld's, and in a host that is otherwise no magnet a small one on the cell alone may be an artefact. atoms_near lists those within 3.6 Å of the guest, by their x, y and z from it in Å. band is at the one k-point, and gives each image's distance of the guest from its start in Å, and its energy in eV. Of the other bands, an unfinished one was usually stopped as too high, so its top is no saddle, and one to no well ends under 0.05 eV below its top. band's_warnings are the program's own codes. estimated_change_at_a_relaxed_volume_eV comes from the pressures and the bulk modulus, and isn't included in any value.", "lab_check": "This missed its check. It rests on three loose measurements of Cu's activation energy, with a mark of 25% on average. The last probably includes the energy of solution, and our mean top over the element is 58% under it. We found no value that we could use for amorphous Ta–N, Ta–Si–N, Ti–Si–N, W–N or a carbide. In 32 scored cases in metallic glasses the same barrier was on average 53% off, and too low in all. So these single hops' barriers and rates shouldn't be taken for those of long-range diffusion. No solution energy was checked.", "known_errors": "Sites differ, so in nitrides and carbides a case's mean solution energy has a standard error of about 0.24 eV (34% of its typical size), and its mean barrier one of 0.23 eV (18%). In other hosts those are 0.16 eV (26%) and 0.18 eV (16%). A missed path leaves a barrier too high, and a missed site leaves a solution energy too high and usually its barrier too low. A settling of the glass that no run exposed counts as binding, and leaves a solution energy too low. The later rounds of the search lowered the first round's top by over 0.1 eV in 161 of 791 voids. In 5% of hops the motion across the top is chiefly the host's, so the barrier of the guest's own step may differ. In 15 cases, a search twice as hard from another seed moved 90 solution energies by a mean of 0.24 eV (31% of their mean size): 22 down and 14 up by over 0.1 eV, and at worst by 2.0. It moved 88 barriers by a mean of 0.29 eV (22% of their mean size): 22 down and 24 up by over 0.1 eV, and at worst by 2.5. It moved those 15 cases' mean barriers by a mean of 0.16 eV (12% of their mean size). Going from the one k-point to the mesh moved 1309 barriers of voids and vacancies by a mean of 0.05 eV (5% of their mean size), and a 3×3×3 mesh then moved 16 voids' barriers by a mean of 0.02 eV (1% of their mean size). VASP's r²SCAN, on the same structures, differed from 23 barriers by a mean of 0.005 eV (0.5% of their mean size). The test of a top's order left 13 voids' barriers unchanged, 12 of them in metallic glasses. Three more, in trial cells of nitrides, gave no comparison, as the repeat found a lower start. No larger cell was tried.", "the_host": {"cells": "3 periodic cells with no surface, chosen from four or five for a low energy and no strong Bragg peak, though so small a cell can be partly ordered or demixed. Learned potentials quenched them from the melt (NEP89, under 1 GPa, at about 7 and 8 K/ps; PET-MAD-S 1.6 at about 300 K/ps), with springs to keep hot anions from pairing. The learned PET-MAD-S 1.6 annealed each briefly and kept whichever of 400 or more local disturbances, swaps of unlike atoms among them, lowered it, and r²SCAN relaxed it to about zero stress. Such a glass can still settle further, and a deposited film can be more porous, less pure or crystalline.", "atoms_in_a_cell": {"B": 30, "N": 45, "Ti": 45}, "in_r²SCAN_without_spin": {"density_g_cm3": 4.27, "one_cell's_rough_bulk_modulus_GPa": 180, "states_at_the_Fermi_level_per_eV_and_atom": 0.31, "mean_Bader_charges_e": {"B": 0.27, "N": -1.88, "Ti": 1.7}}}, "over_the_voids": {"solution_energy_eV": {"count": 6, "mean": {"PBEsol": 1.41, "RPBE": 1.83}, "r²SCAN's_standard_error": 0.13, "methods'_agreement_beyond_0.05_eV": {"on_each_member's_sign": {"agree": 6, "disagree": 0}, "on_each_pair's_order": {"agree": 10, "disagree": 1, "too_close_to_tell": 4}}}, "barrier_eV": {"count": 6, "mean": {"r²SCAN": 1.07, "PBEsol": 1.03, "RPBE": 1.02}, "r²SCAN's_standard_error": 0.22, "methods'_agreement_beyond_0.05_eV": {"on_each_member's_sign": {"agree": 6, "disagree": 0}, "on_each_pair's_order": {"agree": 13, "disagree": 1, "too_close_to_tell": 1}}}, "top_over_the_element_eV": {"count": 6, "mean": {"r²SCAN": 2.95, "PBEsol": 2.44, "RPBE": 2.85}, "r²SCAN's_standard_error": 0.23, "methods'_agreement_beyond_0.05_eV": {"on_each_member's_sign": {"agree": 6, "disagree": 0}, "on_each_pair's_order": {"agree": 13, "disagree": 0, "too_close_to_tell": 2}}}}, "voids": [{"cell": 1, "solution_energy_eV": {"r²SCAN": 1.83, "PBEsol": 1.64, "RPBE": 1.76}, "barrier_eV": {"r²SCAN": 0.74, "PBEsol": 0.47, "RPBE": 0.62}, "top_over_the_element_eV": {"r²SCAN": 2.57, "PBEsol": 2.1, "RPBE": 2.38}, "end_over_start_eV": {"r²SCAN": 0.48, "PBEsol": -0.15, "RPBE": 0.59}, "log10_of_the_hop's_rate_per_s": {"100 °C": {"r²SCAN": 2.9, "PBEsol": 6.6, "RPBE": 4.5, "spread": 3.7}, "400 °C": {"r²SCAN": 7.6, "PBEsol": 9.7, "RPBE": 8.5, "spread": 2.1}}, "in_r²SCAN": {"start's_distance_from_the_void_Å": 3.5, "at_the_start": {"neighbours": {"B": {"count": 3, "shortest_Å": 2.12, "mean_Å": 2.18}, "N": {"count": 1, "shortest_Å": 2.35, "mean_Å": 2.35}, "Ti": {"count": 7, "shortest_Å": 2.51, "mean_Å": 2.85}}, "charge_e": -0.36, "volume_Å³": 17.3, "moment_μB": 0.0}, "host_atoms_displaced_over_1_Å_at_the_start": {"B": 1}, "rise_in_the_cell's_pressure_on_insertion_GPa": 2.57, "estimated_change_at_a_relaxed_volume_eV": {"solution_energy": -0.15, "barrier": 0.0}, "at_the_top": {"neighbours": {"B": {"count": 3, "shortest_Å": 2.04, "mean_Å": 2.2}, "N": {"count": 1, "shortest_Å": 2.09, "mean_Å": 2.09}, "Ti": {"count": 4, "shortest_Å": 2.49, "mean_Å": 2.74}}, "charge_e": 0.05, "volume_Å³": 16.6, "moment_μB": 0.0}, "moving_most_across_the_top": "N, 3.5 Å from the guest", "at_the_end": {"neighbours": {"N": {"count": 2, "shortest_Å": 1.98, "mean_Å": 2.03}, "Ti": {"count": 7, "shortest_Å": 2.52, "mean_Å": 2.95}}, "charge_e": 0.39, "volume_Å³": 17.6, "moment_μB": 0.0}, "jump_Å": 3.2, "neighbours_left_behind": 9, "other_atoms_that_moved_over_1_Å": ["N 1.5", "B 1.1"], "band": [[0.0, 0.0], [0.3, 0.15], [0.5, 0.3], [0.7, 0.47], [0.8, 0.77], [0.9, 0.61], [1.2, 0.69], [1.7, 0.65], [2.2, 0.5], [2.7, 0.65], [3.2, 0.56]], "band's_warnings": ["neb_end_point"], "other_bands'_tops_eV": ["0.77", "1.18 (unfinished)", "1.18 (unfinished)", "1.38 (unfinished)", "1.44 (unfinished)"], "moved_with_spin": false, "rise_in_the_cell's_pressure_from_start_to_top_GPa": -0.04}}, {"cell": 1, "doubts": ["Some of these results are doubtful; see the notes after them."], "solution_energy_eV": {"PBEsol": 1.08}, "barrier_eV": {"PBEsol": 0.59, "RPBE": 0.35}, "top_over_the_element_eV": {"PBEsol": 1.68, "RPBE": 2.01}, "end_over_start_eV": {"RPBE": -0.21}, "log10_of_the_hop's_rate_per_s": {"100 °C": {"r²SCAN": 7.2, "PBEsol": 4.9, "RPBE": 8.1, "spread": 3.2}, "400 °C": {"r²SCAN": 10.0, "PBEsol": 8.7, "RPBE": 10.5, "spread": 1.8}}, "in_r²SCAN": {"start's_distance_from_the_void_Å": 1.0, "at_the_start": {"neighbours": {"N": {"count": 1, "shortest_Å": 1.87, "mean_Å": 1.87}, "Ti": {"count": 4, "shortest_Å": 2.46, "mean_Å": 2.69}}, "charge_e": 0.17, "volume_Å³": 18.4, "moment_μB": 0.0}, "host_atoms_displaced_over_1_Å_at_the_start": {}, "rise_in_the_cell's_pressure_on_insertion_GPa": 0.88, "estimated_change_at_a_relaxed_volume_eV": {"solution_energy": -0.02, "barrier": -0.05}, "at_the_top": {"neighbours": {"N": {"count": 1, "shortest_Å": 1.91, "mean_Å": 1.91}, "Ti": {"count": 4, "shortest_Å": 2.48, "mean_Å": 2.71}}, "charge_e": 0.1, "volume_Å³": 19.0, "moment_μB": 0.0}, "moving_most_across_the_top": "B, 2.6 Å from the guest", "at_the_end": {"neighbours": {"B": {"count": 2, "shortest_Å": 2.04, "mean_Å": 2.23}, "N": {"count": 2, "shortest_Å": 1.98, "mean_Å": 2.02}, "Ti": {"count": 4, "shortest_Å": 2.72, "mean_Å": 2.96}}, "charge_e": 0.53, "volume_Å³": 16.8, "moment_μB": 0.0}, "jump_Å": 2.35, "neighbours_left_behind": 4, "other_atoms_that_moved_over_1_Å": [], "band": [[0.0, 0.0], [0.0, 0.0], [0.1, 0.43], [0.1, 0.34], [0.4, 0.26], [0.8, 0.1], [1.1, 0.01], [1.3, 0.07], [1.5, 0.12], [2.0, 0.26], [2.4, 0.07]], "band's_warnings": ["neb_end_point"], "other_bands'_tops_eV": ["0.66", "0.66", "1.74 (unfinished)"], "moved_with_spin": false, "rise_in_the_cell's_pressure_from_start_to_top_GPa": 0.8}, "notes_on_the_results": {"doubts": ["The motion across the top is chiefly that of other atoms, so the barrier of the hopping atom's own step may differ."]}}, {"cell": 2, "solution_energy_eV": {"PBEsol": 1.18, "RPBE": 1.7}, "barrier_eV": {"PBEsol": 1.81, "RPBE": 1.81}, "top_over_the_element_eV": {"PBEsol": 2.99, "RPBE": 3.51}, "end_over_start_eV": {"PBEsol": 0.95, "RPBE": 0.89}, "log10_of_the_hop's_rate_per_s": {"100 °C": {"r²SCAN": -12.3, "PBEsol": -11.5, "RPBE": -11.5, "spread": 0.8}, "400 °C": {"r²SCAN": -0.8, "PBEsol": -0.4, "RPBE": -0.4, "spread": 0.4}}, "in_r²SCAN": {"start's_distance_from_the_void_Å": 0.2, "at_the_start": {"neighbours": {"N": {"count": 1, "shortest_Å": 2.0, "mean_Å": 2.0}, "Ti": {"count": 6, "shortest_Å": 2.54, "mean_Å": 2.7}}, "charge_e": -0.2, "volume_Å³": 16.9, "moment_μB": 0.0, "atoms_near": "N 1.48 0.28 1.32; N -1.40 0.55 -1.95; Ti -0.88 -2.21 0.88; Ti 0.48 2.02 1.57; Ti 1.52 -1.53 -1.46; Ti -0.68 2.30 -1.10; N -2.45 -0.68 0.99; Ti 2.56 0.97 -0.24; B -1.69 -0.29 2.22; N 1.15 2.59 -0.21; N -1.04 0.99 2.47; B -1.23 -0.73 -2.69; Ti 0.52 -0.45 2.97; N 2.22 0.18 -2.17; N 0.86 -3.02 -0.13; N 0.05 -1.45 -2.86; Ti -2.94 -0.87 -1.08; Ti 2.24 -2.19 1.08; Ti -3.05 1.23 0.71; Ti 0.60 0.59 -3.36; N 3.36 -1.01 -0.18"}, "host_atoms_displaced_over_1_Å_at_the_start": {}, "rise_in_the_cell's_pressure_on_insertion_GPa": 1.35, "estimated_change_at_a_relaxed_volume_eV": {"solution_energy": -0.04, "barrier": -0.06}, "at_the_top": {"neighbours": {"B": {"count": 2, "shortest_Å": 2.2, "mean_Å": 2.22}, "N": {"count": 1, "shortest_Å": 1.86, "mean_Å": 1.86}, "Ti": {"count": 5, "shortest_Å": 2.39, "mean_Å": 2.52}}, "charge_e": -0.13, "volume_Å³": 14.7, "moment_μB": 0.0}, "moving_most_across_the_top": "Ti, 2.7 Å from the guest", "at_the_end": {"neighbours": {"B": {"count": 3, "shortest_Å": 2.07, "mean_Å": 2.25}, "N": {"count": 1, "shortest_Å": 1.89, "mean_Å": 1.89}, "Ti": {"count": 6, "shortest_Å": 2.48, "mean_Å": 2.69}}, "charge_e": -0.12, "volume_Å³": 14.6, "moment_μB": 0.0}, "jump_Å": 2.58, "neighbours_left_behind": 3, "other_atoms_that_moved_over_1_Å": ["Ti 1.9", "Ti 1.4"], "band": [[0.0, 0.0], [0.0, 0.26], [0.2, 0.23], [0.8, 0.67], [1.5, 1.16], [2.2, 1.58], [2.4, 1.82], [2.5, 1.13], [2.5, 1.15], [2.6, 0.98]], "other_bands'_tops_eV": ["1.82", "0.78 (to no well)", "2.71 (unfinished)", "2.76 (unfinished)"], "moved_with_spin": false, "rise_in_the_cell's_pressure_from_start_to_top_GPa": 0.86}}, {"cell": 2, "barrier_eV": {"PBEsol": 0.86, "RPBE": 0.77}, "end_over_start_eV": {"PBEsol": 0.87, "RPBE": 0.6}, "log10_of_the_hop's_rate_per_s": {"100 °C": {"r²SCAN": 2.7, "PBEsol": 1.2, "RPBE": 2.5, "spread": 1.5}, "400 °C": {"r²SCAN": 7.5, "PBEsol": 6.7, "RPBE": 7.4, "spread": 0.8}}, "in_r²SCAN": {"start's_distance_from_the_void_Å": 0.3, "at_the_start": {"neighbours": {"B": {"count": 1, "shortest_Å": 2.29, "mean_Å": 2.29}, "N": {"count": 2, "shortest_Å": 2.05, "mean_Å": 2.06}, "Ti": {"count": 6, "shortest_Å": 2.6, "mean_Å": 2.81}}, "charge_e": 0.61, "volume_Å³": 13.7, "moment_μB": 0.0}, "host_atoms_displaced_over_1_Å_at_the_start": {}, "rise_in_the_cell's_pressure_on_insertion_GPa": 1.79, "estimated_change_at_a_relaxed_volume_eV": {"solution_energy": -0.07, "barrier": -0.03}, "at_the_top": {"neighbours": {"B": {"count": 2, "shortest_Å": 2.16, "mean_Å": 2.27}, "N": {"count": 2, "shortest_Å": 2.14, "mean_Å": 2.16}, "Ti": {"count": 5, "shortest_Å": 2.52, "mean_Å": 2.87}}, "charge_e": 0.45, "volume_Å³": 14.6, "moment_μB": 0.0, "cell's_moment_μB": 0.6}, "moving_most_across_the_top": "the guest", "at_the_end": {"neighbours": {"B": {"count": 3, "shortest_Å": 2.29, "mean_Å": 2.37}, "N": {"count": 1, "shortest_Å": 2.02, "mean_Å": 2.02}, "Ti": {"count": 5, "shortest_Å": 2.4, "mean_Å": 2.66}}, "charge_e": 0.23, "volume_Å³": 14.4, "moment_μB": 0.0}, "jump_Å": 2.02, "neighbours_left_behind": 6, "other_atoms_that_moved_over_1_Å": [], "band": [[0.0, 0.0], [0.1, 0.3], [0.5, 0.43], [1.1, 0.76], [1.8, 0.73], [2.0, 0.67], [2.0, 0.66]], "band's_warnings": ["neb_end_point"], "other_bands'_tops_eV": ["1.44", "1.85 (unfinished)", "2.58 (unfinished)", "2.62 (unfinished)", "3.50 (unfinished)"], "moved_with_spin": false, "rise_in_the_cell's_pressure_from_start_to_top_GPa": 0.36}}, {"cell": 3, "took_the_site_of_a_host_atom": "B", "solution_energy_eV": {"PBEsol": 1.19, "RPBE": 1.69}, "barrier_eV": {"r²SCAN": 1.48, "PBEsol": 1.45, "RPBE": 1.47}, "top_over_the_element_eV": {"r²SCAN": 3.09, "PBEsol": 2.65, "RPBE": 3.16}, "end_over_start_eV": {"r²SCAN": 0.53, "PBEsol": 0.6, "RPBE": 0.56}, "log10_of_the_hop's_rate_per_s": {"100 °C": {"r²SCAN": -7.1, "PBEsol": -6.7, "RPBE": -7.0, "spread": 0.4}, "400 °C": {"r²SCAN": 2.1, "PBEsol": 2.3, "RPBE": 2.1, "spread": 0.2}}, "in_r²SCAN": {"start's_distance_from_the_void_Å": 1.5, "at_the_start": {"neighbours": {"B": {"count": 1, "shortest_Å": 2.06, "mean_Å": 2.06}, "N": {"count": 1, "shortest_Å": 2.01, "mean_Å": 2.01}, "Ti": {"count": 5, "shortest_Å": 2.45, "mean_Å": 2.77}}, "charge_e": 0.13, "volume_Å³": 16.3, "moment_μB": 0.0}, "host_atoms_displaced_over_1_Å_at_the_start": {"B": 1, "N": 2}, "rise_in_the_cell's_pressure_on_insertion_GPa": 1.78, "estimated_change_at_a_relaxed_volume_eV": {"solution_energy": -0.07, "barrier": -0.05}, "at_the_top": {"neighbours": {"B": {"count": 1, "shortest_Å": 2.06, "mean_Å": 2.06}, "N": {"count": 1, "shortest_Å": 1.86, "mean_Å": 1.86}, "Ti": {"count": 5, "shortest_Å": 2.47, "mean_Å": 2.76}}, "charge_e": 0.02, "volume_Å³": 17.4, "moment_μB": 0.0, "atoms_near": "N 1.81 -0.07 0.44; B -1.12 -1.51 -0.83; Ti -2.31 0.85 -0.23; B 2.11 1.37 0.10; Ti 1.31 -2.05 -1.17; N -1.08 2.33 -0.98; Ti -0.15 2.21 1.65; Ti 1.31 -0.93 2.27; B -0.64 -3.01 -0.11; Ti 1.27 1.82 -2.19; B -2.42 -0.56 1.94; N 0.84 0.82 2.97; B -2.55 -1.17 -1.72; B -0.07 3.30 -0.64; B -2.26 1.10 2.32; N -2.11 2.27 1.48; B 0.79 -3.29 0.85; N 1.57 -1.14 -2.93"}, "moving_most_across_the_top": "the guest", "at_the_end": {"neighbours": {"B": {"count": 4, "shortest_Å": 1.98, "mean_Å": 2.24}, "Ti": {"count": 6, "shortest_Å": 2.44, "mean_Å": 2.8}}, "charge_e": -0.06, "volume_Å³": 14.6, "moment_μB": 0.0}, "jump_Å": 2.47, "neighbours_left_behind": 3, "other_atoms_that_moved_over_1_Å": ["Ti 1.6"], "band": [[0.0, 0.0], [0.1, 0.25], [0.2, 0.8], [0.2, 0.86], [0.4, 0.81], [0.5, 1.01], [0.8, 1.13], [1.3, 1.53], [1.9, 0.86], [2.3, 0.67], [2.5, 0.54]], "other_bands'_tops_eV": ["1.53", "1.59", "1.40 (to no well)", "2.35 (unfinished)", "3.18 (unfinished)", "2.27 (unfinished)"], "moved_with_spin": false, "rise_in_the_cell's_pressure_from_start_to_top_GPa": 0.58}}, {"cell": 3, "took_the_site_of_a_host_atom": "B", "solution_energy_eV": {"r²SCAN": 2.24, "PBEsol": 1.77}, "barrier_eV": {"r²SCAN": 1.17, "PBEsol": 1.01, "RPBE": 1.12}, "top_over_the_element_eV": {"r²SCAN": 3.4, "PBEsol": 2.77, "RPBE": 3.15}, "end_over_start_eV": {"r²SCAN": 0.51, "PBEsol": 0.31, "RPBE": 0.53}, "log10_of_the_hop's_rate_per_s": {"100 °C": {"r²SCAN": -2.9, "PBEsol": -0.7, "RPBE": -2.3, "spread": 2.2}, "400 °C": {"r²SCAN": 4.4, "PBEsol": 5.6, "RPBE": 4.7, "spread": 1.2}}, "in_r²SCAN": {"start's_distance_from_the_void_Å": 1.3, "at_the_start": {"neighbours": {"B": {"count": 1, "shortest_Å": 2.15, "mean_Å": 2.15}, "N": {"count": 1, "shortest_Å": 2.07, "mean_Å": 2.07}, "Ti": {"count": 4, "shortest_Å": 2.59, "mean_Å": 2.78}}, "charge_e": -0.22, "volume_Å³": 20.6, "moment_μB": 0.0, "cell's_moment_μB": 0.5}, "host_atoms_displaced_over_1_Å_at_the_start": {"B": 1, "N": 2}, "rise_in_the_cell's_pressure_on_insertion_GPa": 3.84, "estimated_change_at_a_relaxed_volume_eV": {"solution_energy": -0.32, "barrier": 0.14}, "at_the_top": {"neighbours": {"N": {"count": 1, "shortest_Å": 2.0, "mean_Å": 2.0}, "Ti": {"count": 4, "shortest_Å": 2.43, "mean_Å": 2.82}}, "charge_e": -0.27, "volume_Å³": 21.1, "moment_μB": 0.0}, "moving_most_across_the_top": "the guest", "at_the_end": {"neighbours": {"B": {"count": 1, "shortest_Å": 2.03, "mean_Å": 2.03}, "Ti": {"count": 6, "shortest_Å": 2.47, "mean_Å": 2.86}}, "charge_e": -0.68, "volume_Å³": 21.6, "moment_μB": 0.0}, "jump_Å": 2.56, "neighbours_left_behind": 4, "other_atoms_that_moved_over_1_Å": ["Ti 1.4", "Ti 1.2", "N 1.0"], "band": [[0.0, 0.0], [0.0, 0.02], [0.3, 0.15], [0.7, 0.09], [0.7, 0.77], [1.3, 1.17], [1.7, 0.83], [1.7, 0.72], [2.1, 0.72], [2.6, 0.55]], "other_bands'_tops_eV": ["2.09", "2.11", "2.03 (unfinished)", "2.87 (unfinished)"], "moved_with_spin": false, "rise_in_the_cell's_pressure_from_start_to_top_GPa": -0.96}}], "run_times": ["a search for paths on the learned potential PET-MAD-S 1.6 (121 atoms): 3,321 s on 16 vCPUs (Intel Xeon).", "r²SCAN relaxations and elastic bands in our DFT code, for a guest in a void, 18 runs (121 atoms): 28 to 91 s each on one H100.", "searches for saddles and their ends with a learned potential, and not DFT, 8 runs (121 atoms): 78 to 203 s each on one shared H100.", "searches for lower electronic states, and single points in r²SCAN, PBEsol and RPBE, in our DFT code, 7 runs (120 to 121 atoms): 36 to 102 s each on one H100.", "a search for paths on the learned potential PET-MAD-S 1.6, 2 runs (121 atoms): 1,905 to 1,951 s each on 4 vCPUs (AMD EPYC, Intel Xeon).", "r²SCAN relaxation of an element's crystal in our DFT code (2 atoms): 7 s on 8 vCPUs (AMD EPYC).", "PBEsol relaxation of an element's crystal in our DFT code (2 atoms): 6 s on 8 vCPUs (AMD EPYC).", "RPBE relaxation of an element's crystal in our DFT code (2 atoms): 7 s on 8 vCPUs (AMD EPYC).", "searches for lower electronic states, and single points in r²SCAN, PBEsol and RPBE, in our DFT code, 2 runs (120 atoms): 26 to 29 s each on one H200."]}